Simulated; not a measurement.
{"formula": "La8CN3", "space_group": "C2/m", "property": "one free layer's structure and bands, and the energy to peel it off the crystal", "method": {"name": "r²SCAN+rVV10", "program": "dft", "known_error": "Layers with moments or a Hubbard U are all but untested against measurement, and in our tests of r²SCAN+rVV10 on others its exfoliation energies lay within the wide scatter of measurements for three crystals and 35% under the one measurement for a fourth, and of gapless layers only graphene has been compared, whose work function it put 0.3 eV too low."}, "notes": ["The layer's values leave out spin–orbit coupling.", "The free layer keeps the order of spins that it has within the crystal, and no other was tried.", "r²SCAN can give a metal moments that the real one lacks, so the layer's may be false, and so may the bands that it has with them.", "The layer was relaxed with about 14 Å of vacuum between its images, keeping its symmetry, and wasn't tested for distortions or unstable vibrations. Its cell is converged to about 0.3% by its stress, with any steps made between relaxations in fixed cells.", "The space group and the ground state are the bulk crystal's, as are the sizes of the errors in the later notes, though their warnings about the method hold for the layer too.", "The remaining notes are on the crystal's structure and ground state.", "r²SCAN+rVV10 can give a metal moments that are too large, or that the real one lacks, and can choose the wrong order."], "caution": "Some of these results are doubtful; see the notes after them.", "structure": {"free_layer": {"layer_group_in_its_standard_setting": "p-3m1", "cell": {"a": 7.304, "b": 7.304, "gamma": 120.0}, "columns": ["element", "x", "y", "height_Å"], "atoms": [["La", 0.1684, 0.3368, -1.425], ["La", 0.1684, 0.8316, -1.425], ["La", 0.6632, 0.8316, -1.425], ["La", 0.6667, 0.3333, -1.388], ["La", 0.3333, 0.6667, 1.388], ["La", 0.3368, 0.1684, 1.425], ["La", 0.8316, 0.1684, 1.425], ["La", 0.8316, 0.6632, 1.425], ["C", 0.0, 0.0, 0.0], ["N", 0.0, 0.5, 0.0], ["N", 0.5, 0.0, 0.0], ["N", 0.5, 0.5, 0.0]], "relaxed_in": "r²SCAN+rVV10"}, "bulk_crystal": {"cell": {"a": 12.826, "b": 7.423, "c": 8.193, "beta": 125.87}, "sites": [["La", "4i", 0.248, 0, 0.2137], ["La", "4i", 0.2537, 0, 0.7879], ["La", "8j", 0.003, 0.2523, 0.7855], ["C", "2a", 0, 0, 0], ["N", "2b", 0, 0.5, 0], ["N", "4e", 0.25, 0.25, 0]], "relaxed_in": "r²SCAN+rVV10", "starting_structure": "a calculated one from the Alexandria database"}}, "values": {"exfoliation_energy_meV_per_Å2": 79.2, "exfoliation_energy_meV_per_atom": 314, "layer_band_gap_eV": 0.0, "layer_states_at_fermi_level_per_eV_per_atom": 0.54, "layer_work_function_eV": 3.63, "layer_magnetic_order": "ferromagnetic", "layer_net_moment_μB_per_formula_unit": 0.44, "layer_thickness_between_outermost_nuclei_Å": 2.85, "layer_strain_when_freed_percent": {"least": -1.7, "greatest": -1.3}, "layer_spacing_in_the_crystal_Å": 6.64, "shortest_contact_between_layers_Å": 4.25}, "ground_state": {"method": "r²SCAN+rVV10", "program": "dft", "energy_above_hull_meV_per_atom": 17, "magnetic_order": "ferromagnetic", "kind_of_order_is_decided_in_this_method": false}, "notes_on_the_results": {"notes": ["Those differ slightly, which adds to the error of any difference between the runs, and can by itself fail a check.", "The shortest contact between the crystal's layers is La–La, which may be partly a chemical bond, unlike those in the van der Waals crystals of our tests."]}, "run_times": {"this_property": ["r²SCAN+rVV10 single point, 7 runs (12 atoms, 640 k-points, spin-polarised): 2.7 to 3.6 min each on 16 vCPUs (AMD EPYC), summing to 22 min.", "r²SCAN+rVV10 single point, 3 runs (12 atoms, 64 k-points, spin-polarised, cell with vacuum): 2.6 to 8.1 min each on 16 vCPUs (AMD EPYC), summing to 17 min.", "r²SCAN+rVV10 relaxation in a fixed cell, with its SCF unconverged, 2 runs (12 atoms, 64 k-points, spin-polarised, cell with vacuum): 3.9 to 4.0 min each on 16 vCPUs (AMD EPYC).", "r²SCAN+rVV10 relaxation in a fixed cell, 5 runs (12 atoms, 64 k-points, spin-polarised, cell with vacuum): from 5.9 min (3 steps) to 7.9 min (5 steps) on 32 vCPUs (AMD EPYC), summing to 35 min.", "r²SCAN+rVV10 relaxation in a fixed cell, 6 runs (12 atoms, 64 k-points, cell with vacuum): from 56 s (3 steps) to 16 min (spin-polarised, 4 steps) on 16 vCPUs (AMD EPYC), summing to 50 min.", "r²SCAN+rVV10 single point with band energies, 2 runs (12 atoms, 64 k-points, spin-polarised, cell with vacuum): 68 s (bands at 65 k-points) and 91 s (bands at 54 k-points) on 16 vCPUs (AMD EPYC).", "Together these used 45 vCPU-hours."]}}